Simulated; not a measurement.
{"formula": "W2Ni3Ir4", "space_group": "C2/m", "property": "Bader charges", "method": {"name": "r²SCAN, with Bader's analysis of the density", "program": "our DFT code", "known_error": "In our tests on over 100 crystals, our DFT code's and VASP's mean charges of an element differed by 0.01 e in the median, and by about 0.3 e at most, in perchlorates, where our DFT code's match a calculation with all the electrons."}, "notes": ["Sites are numbered by element in the order of the structure's list, and are given only where an element's atoms differ by 0.05 e or more.", "A Bader charge is not an oxidation state: in a salt it's usually smaller, and in an alloy it also counts how the atoms share the space.", "Our own script averages the atoms' charges, and gives any maximum of the density on a bond between two like atoms of a non-metal or metalloid to those atoms.", "Electrons between the atoms, as in an electride, count as an atom's unless the density has a maximum there.", "The values leave out spin–orbit coupling."], "values": {"mean_charges_e": {"W": 1.19, "Ni": 0.04, "Ir": -0.63}, "charges_of_unlike_sites_e": {"Ni1": 0.08, "Ni2": 0.02}, "mean_basin_volumes_Å3": {"W": 12.5, "Ni": 10.3, "Ir": 16.0}}, "structure": {"cell": {"a": 8.399, "b": 3.79, "c": 7.9, "beta": 107.13}, "sites": [["W", "4i", 0.3305, 0, 0.7748], ["Ni", "2a", 0, 0, 0], ["Ni", "4i", 0.3313, 0, 0.4481], ["Ir", "4i", 0.0053, 0, 0.3388], ["Ir", "4i", 0.3385, 0, 0.1128]], "relaxed_in": "r²SCAN", "starting_structure": "a calculated one from the Alexandria database"}, "ground_state": {"method": "r²SCAN", "program": "our DFT code", "energy_above_hull_meV_per_atom": 71, "magnetic_order": "none"}, "run_times": {"this_property": ["Our DFT code, r²SCAN single point with Bader charges (9 atoms, 768 k-points): 19 s on 16 vCPUs (AMD EPYC)."]}}